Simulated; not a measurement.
{"formula": "MoO2F", "space_group": "Cm", "property": "electric field gradients and quadrupole couplings", "method": {"name": "r²SCAN+U (U = 2.7 eV on Mo)", "program": "dft", "known_error": "In our tests on 74 crystals, none a known magnet or with a U, 83 quadrupole couplings lay typically 10% from the measured ones, but small ones can be far off, and in four salts with nearly degenerate d orbitals Fe's Mössbauer splittings were mostly 1.6 to 3 times too large."}, "notes": ["The gradients are for atoms at rest. Vzz is the tensor's principal value of largest size. A coupling is the size of eQVzz/h, for the isotope's tabulated quadrupole moment Q (Stone, IAEA, INDC(NDS)-0833, 2021). A site's number counts its element's sites in the structure's order.", "The gradients are those of the magnetic state, whose order, uneven filling of the orbitals or slight distortion can give a site a gradient or an asymmetry that the structure's symmetry forbids. Where it makes a site's atoms differ, the largest is given. An NQR line leaves out the hyperfine field of that order, which would split it.", "The remaining notes are on the crystal's structure and ground state.", "r²SCAN+U can choose the wrong magnetic order, or give one to a crystal that really has none.", "With a U, an order of the d orbitals can distort a crystal far more than it really does."], "caution": "The crystal's structure or ground state is in some doubt; see the notes after the results.", "values": {"sites": {"Mo1": {"Vzz_1e21_V_per_m2": -12.6, "asymmetry": 0.36, "isotope": "95Mo", "quadrupole_coupling_size_MHz": 6.68, "highest_NQR_line_MHz": 1.96}, "Mo2": {"Vzz_1e21_V_per_m2": -15.7, "asymmetry": 0.3, "isotope": "95Mo", "quadrupole_coupling_size_MHz": 8.35, "highest_NQR_line_MHz": 2.46}, "O1": {"Vzz_1e21_V_per_m2": 4.37, "asymmetry": 0.44, "Vzz_axis": "towards a neighbouring Mo", "isotope": "17O", "quadrupole_coupling_size_MHz": 2.7, "highest_NQR_line_MHz": 0.784}, "O2": {"Vzz_1e21_V_per_m2": 3.71, "asymmetry": 0.27, "Vzz_axis": "along a (towards a neighbouring Mo)", "isotope": "17O", "quadrupole_coupling_size_MHz": 2.29, "highest_NQR_line_MHz": 0.678}, "O3": {"Vzz_1e21_V_per_m2": 2.38, "asymmetry": 0.36, "Vzz_axis": "at 31° to its shortest bond (to Mo)", "isotope": "17O", "quadrupole_coupling_size_MHz": 1.47, "highest_NQR_line_MHz": 0.431}, "F1": {"Vzz_1e21_V_per_m2": 12.6, "asymmetry": 0.04}, "F2": {"Vzz_1e21_V_per_m2": 12.8, "asymmetry": 0.08}}}, "structure": {"cell": {"a": 7.854, "b": 7.507, "c": 5.557, "beta": 134.85}, "sites": [["Mo", "2a", 0, 0, 0], ["Mo", "2a", 0.4994, 0, 0.9425], ["O", "2a", 0.2462, 0, 0.4909], ["O", "2a", 0.7399, 0, 0.9691], ["O", "4b", 0.4997, 0.25, 0.9775], ["F", "2a", 0.2679, 0, 0.0083], ["F", "2a", 0.7511, 0, 0.4737]], "relaxed_in": "r²SCAN+U (U = 2.7 eV on Mo)", "starting_structure": "a calculated one from the Alexandria database"}, "ground_state": {"method": "r²SCAN+U", "program": "dft", "energy_above_hull_meV_per_atom": 3, "magnetic_order": "antiferromagnetic"}, "notes_on_the_results": {"notes": ["By Löwdin's projections, O1's p orbital along the axis of Vzz holds 1.52 electrons, and the two across it 1.63 each on average; O2's p orbital along the axis of Vzz holds 1.53 electrons, and the two across it 1.62 each on average; O3's p orbital along the axis of Vzz holds 1.56 electrons, and the two across it 1.63 each on average. These counts move charge from anions to cations, so they compare only between sites with like neighbours, and to about 0.03 electron. In our tests an imbalance of under 0.2 electron followed the gradient poorly.", "At Mo1, Mo2, F1 and F2, a coarser mesh of k-points may change the gradient by up to a quarter, or by 0.04 × 10²¹ V/m² where it is small.", "The remaining notes are on the crystal's structure and ground state.", "The crystal's relaxation began in space group Ima2 with 8 atoms in the primitive cell, and didn't keep that symmetry.", "Against the structure on which the magnetic orders were first compared, the lowest one's relaxation shifts atoms by up to 0.11 Å.", "The electrons with a U may settle in several states, and this is the lowest that a search found in this cell.", "The crystal comes out as a metal with its U, which suits insulators: a U favours moments, and an order of charges or orbitals that would open a gap can be missed."]}, "run_times": {"this_property": ["r²SCAN+U single point with electric field gradients, 2 runs (16 atoms, spin-polarised): 51 s (405 k-points) and 1.8 min (768 k-points) on 16 vCPUs (AMD EPYC).", "r²SCAN+U single point (16 atoms, 500 k-points, spin-polarised): 67 s on 16 vCPUs (AMD EPYC).", "Together these used 59 vCPU-minutes."]}}